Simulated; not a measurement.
{"molecule": "Si(CH2Ph)(OMe)3", "what": "The cross section and rate for the ionisation of (benzyl)trimethoxysilane by electrons, with its polarisability, in the gas", "formula": "C10H16O3Si", "ligands": {"CH2Ph": "benzyl", "OMe": "methoxo"}, "about": "Each species is calculated as one molecule in vacuum, in its lowest form found. Molecules are chosen to fill series, and some have never been made.", "series": ["The ions of Si(OMe)3X, in the gas", "The ions of Si(CH2Ph)X3, in the gas"], "method": {"structure": "The lowest form found of the neutral, a singlet, from starts that the learned potential OrbMol-v2 proposed. It was relaxed in ωB97X-D3(BJ), in PySCF.", "cross_section": "The binary-encounter-Bethe (BEB) model of Kim and Rudd (Phys. Rev. A 50, 3954), a formula with no fitted constant, on the binding and kinetic energies of Hartree–Fock orbitals from PySCF 2.15.1. Those are in def2-TZVP. The level with the largest share (98%) of the orbital that ωB97X-D3(BJ)'s ion lacks is moved to ωB97M-V's vertical ionisation energy, as is any that lies above that, and the others keep Hartree–Fock's energies, which are often too deep. The rates depend strongly on those levels, so they're rougher than the peak. It's the total over all the ions that a collision gives, but leaves out excitation followed by autoionisation. Orbitals of like energies are listed together. Atoms beyond Ne have that basis uncontracted, and SBKJC core potentials, after Huo and Kim (Chem. Phys. Lett. 319, 576). Ionisation from those cores is left out.", "on_G₀W₀'s_levels": "The same sum, on ωB97X-D3(BJ)'s orbitals in that basis, with their binding energies from PySCF's G₀W₀ (density-fitted, by analytic continuation), and with no level moved. Each estimates a band of the photoelectron spectrum, without spin–orbit coupling, though beyond about 20 eV a real band often breaks up into satellites. Levels that DFT puts deeper than 40 eV only keep DFT's energies, and are marked so. A level's make-up is Löwdin's, in the free atoms' orbitals.", "dipole_and_polarisability": "ωB97M-V without its VV10 term, in PySCF, with all electrons in x2c-TZVPPall and diffuse functions. The polarisability is the electronic part alone, from the dipole in small static fields."}, "checks_against_measurements": ["On 13 measured peak cross sections of main-group molecules (etchants, CO2 and halides of Si, Ga, Ge and Sn), BEB on Hartree–Fock's levels is off by a mean of 1.54 Å² (20.6%), and it misses the limits that were set beforehand (20% in values, 50% in their differences, and 85% of those with the right sign). Its mean signed error is -9.8%, and its largest is 3.71 Å². Its differences between related molecules are 38% off, and 10 of the 11 that are clearly not zero have the right sign. On those 13, BEB on G₀W₀'s levels is off by 22.7%, and misses the limits too. On 7 more (alcohols, oxides of nitrogen and C2H2), which are too few to judge, the two are off by 12.5% and 20.6%, or 16.1% and 19.5% with a rough value for SiMe4.", "The rates, and the cross sections away from the peak, aren't checked.", "On 240 measured photoelectron bands up to 20 eV, of 50 small closed-shell molecules with no metal (matched in order), G₀W₀ is off by a mean of 0.24 eV (1.6%) and at most 1.0 eV, which passes the limit of 3% that was set beforehand. On 58 measured first bands of closed shells, many with heavy atoms, G₀W₀ is off by a mean of 0.15 eV (1.3%) and at most 0.5 eV, which passes the limit of 3% that was set beforehand. Radicals' aren't checked.", "On 16 measured polarisabilities (of hydrides, halides, three metallocenes and OsO4), ωB97M-V is off by a mean of 0.31 Å³ (3.6%), which passes the limit of 6% that was set beforehand, as do its trends. It had no case like this one, so this counts as unchecked."], "vertical_ionisation_energy_eV": {"ωB97M-V": 8.52, "PBE0-D3(BJ)": 8.37, "r²SCAN-D4": 8.19, "B2GP-PLYP-D3(BJ)": 8.58}, "Hartree–Fock_orbitals_[binding_eV,kinetic_eV,electrons]": [[8.6, 30.0, 2, "moved to the ionisation energy"], [9.1, 28.0, 2], [11.8, 45.0, 2], [12.3, 52.2, 4], [12.7, 49.2, 4], [13.2, 39.0, 4], [13.4, 35.0, 2], [13.6, 39.5, 2], [14.6, 31.5, 4], [15.4, 33.3, 2], [15.8, 32.4, 2], [16.2, 40.8, 4], [16.5, 38.2, 2], [16.7, 42.2, 2], [17.1, 35.9, 6], [17.5, 36.5, 2], [18.0, 40.6, 4], [18.7, 27.6, 2], [19.6, 40.8, 2], [21.6, 38.4, 2], [22.4, 38.2, 2], [25.0, 41.3, 6], [25.6, 38.1, 2], [27.5, 42.1, 2], [28.4, 39.6, 2], [31.3, 38.9, 2], [36.3, 70.7, 4], [37.2, 65.3, 2], [306.0, 435.9, 20], [559.0, 794.3, 6]], "BEB_cross_section_Å²": {"10 eV": 0.458, "12 eV": 1.24, "15 eV": 3.45, "20 eV": 9.06, "30 eV": 18.5, "50 eV": 27.1, "70 eV": 29.4, "100 eV": 29.1, "200 eV": 23.6, "500 eV": 14.1, "1000 eV": 8.6}, "its_peak": {"eV": 80, "Å²": 29.5}, "BEB_rate_coefficient_for_Maxwellian_electrons_m³_per_s": {"kT = 2 eV": {"value": 7.3e-16, "with_the_methods'_highest_and_lowest_ionisation_energies": [7.1e-16, 8.1e-16]}, "kT = 3 eV": {"value": 5.3e-15, "with_the_methods'_highest_and_lowest_ionisation_energies": [5.3e-15, 5.7e-15]}, "kT = 5 eV": {"value": 3.4e-14, "with_the_methods'_highest_and_lowest_ionisation_energies": [3.4e-14, 3.5e-14]}, "kT = 10 eV": {"value": 1.9e-13, "with_the_methods'_highest_and_lowest_ionisation_energies": [1.9e-13, 1.9e-13]}}, "on_G₀W₀'s_levels": {"G₀W₀_levels_[binding_eV,kinetic_eV,electrons,make-up]": [[8.6, 33.0, 2, "90% C 2p"], [9.1, 30.2, 2, "98% C 2p"], [10.7, 54.8, 4, "67% O 2p"], [11.0, 53.5, 2, "66% O 2p"], [11.5, 53.0, 4, "60% O 2p"], [12.0, 40.0, 4, "65% C 2p, 24% H 1s"], [12.3, 45.7, 2, "37% O 2p, 33% C 2p"], [12.4, 31.9, 2, "70% C 2p"], [13.4, 32.4, 4, "69% C 2p, 21% H 1s"], [14.1, 33.6, 2, "73% C 2p, 21% H 1s"], [14.3, 33.3, 2, "71% C 2p, 25% H 1s"], [15.0, 38.1, 4, "47% C 2p, 26% O 2p"], [15.4, 43.3, 2, "38% O 2p, 36% C 2p"], [15.5, 35.1, 8, "55% C 2p, 21% H 1s"], [15.9, 34.9, 2, "47% C 2p, 25% O 2p"], [16.5, 40.7, 4, "42% O 2p, 34% C 2p"], [17.0, 28.6, 2, "58% C 2p, 26% H 1s"], [17.8, 40.2, 2, "37% O 2p, 30% C 2p"], [19.0, 38.9, 2, "51% C 2p, 28% C 2s"], [19.6, 38.6, 2, "53% C 2p, 29% C 2s"], [22.0, 43.1, 4, "40% C 2s, 28% H 1s"], [22.5, 41.0, 4, "40% C 2s, 25% H 1s"], [23.4, 42.8, 2, "59% C 2s, 27% C 2p"], [24.1, 40.0, 2, "59% C 2s, 24% C 2p"], [26.4, 39.5, 2, "73% C 2s"], [30.8, 71.0, 4, "66% O 2s"], [31.6, 64.7, 2, "63% O 2s"], [279.9, 435.5, 20, "99% C 1s", "DFT's"], [522.7, 793.8, 6, "100% O 1s", "DFT's"]], "BEB_cross_section_Å²": {"10 eV": 0.399, "12 eV": 1.46, "15 eV": 4.66, "20 eV": 11.8, "30 eV": 22.6, "50 eV": 31.8, "70 eV": 34.0, "100 eV": 33.3, "200 eV": 26.7, "500 eV": 15.8, "1000 eV": 9.6}, "its_peak": {"eV": 76, "Å²": 34.0}, "BEB_rate_coefficient_for_Maxwellian_electrons_m³_per_s": {"kT = 2 eV": 8.8e-16, "kT = 3 eV": 6.8e-15, "kT = 5 eV": 4.3e-14, "kT = 10 eV": 2.3e-13}, "agreement": "Its first level, at 8.64 eV, is 1% above ωB97M-V's vertical ionisation energy. Its peak is 15% above that on Hartree–Fock's levels, and its rate at kT = 3 eV is 27% above theirs."}, "in_ωB97M-V": {"dipole_moment_D": 1.16, "mean_polarisability_Å³": 22.5}, "atoms_in_ωB97X-D3(BJ)_Å": "Si 0.000 0.000 0.000; C 2.066 -1.954 1.904; C 2.097 -3.108 2.688; C 1.860 -4.357 2.111; C 1.597 -4.440 0.742; C 1.567 -3.283 -0.039; C 1.800 -2.023 0.529; C 1.671 -0.767 -0.298; H 2.239 -0.979 2.370; H 2.305 -3.030 3.760; H 1.882 -5.262 2.724; H 1.412 -5.413 0.277; H 1.347 -3.355 -1.109; H 2.459 -0.039 -0.045; H 1.768 -0.990 -1.372; C -1.458 1.803 -1.323; O -0.244 1.078 -1.204; H -1.667 2.390 -0.411; H -2.308 1.124 -1.504; H -1.367 2.495 -2.174; C -1.608 -1.890 1.090; O -1.207 -1.093 -0.016; H -0.903 -2.722 1.250; H -1.665 -1.289 2.012; H -2.604 -2.304 0.871; C 0.768 1.816 1.818; O -0.066 0.727 1.474; H 0.724 2.618 1.060; H 1.821 1.501 1.926; H 0.430 2.226 2.782", "run_times": ["ωB97X-D3(BJ) relaxations of a neutral species, with its vibrations, and its single points in four functionals and with spin–orbit coupling, and its ions at that structure, its Hartree–Fock orbitals and its dipole in small fields, in PySCF (30 atoms): 2,066 s on 16 vCPUs (AMD EPYC).", "ωB97X-D3(BJ) single points of a neutral and its cation, with the neutral's Hartree–Fock orbitals and G0W0 levels, in PySCF (30 atoms): 495 s on 16 vCPUs (Intel Xeon)."]}